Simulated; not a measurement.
{"formula": "KInHfTe3", "space_group": "P2_1/m", "property": "electric field gradients and quadrupole couplings", "method": {"name": "r²SCAN+rVV10", "program": "dft", "known_error": "In our tests on 74 crystals, 83 quadrupole couplings of various elements lay typically 10% from the measured ones, and within 25% four times in five, though small ones can be far off."}, "notes": ["The gradients are for atoms at rest. Vzz is the tensor's principal value of largest size. A coupling is the size of eQVzz/h, for the isotope's tabulated quadrupole moment Q (Stone, IAEA, INDC(NDS)-0833, 2021). A site's number counts its element's sites in the structure's order.", "Spin–orbit coupling is left out, which can move the gradients at and beside In, Hf and Te. In our tests it moved some heavy elements' by next to nothing, and Bi's in Bi₂Se₃ by over half."], "caution": "Some of these results are doubtful; see the notes after them.", "structure": {"cell": {"a": 8.803, "b": 4.184, "c": 10.961, "beta": 96.92}, "sites": [["K", "2e", 0.0908, 0.25, 0.176], ["In", "2e", 0.7502, 0.25, 0.4979], ["Hf", "2e", 0.4053, 0.25, 0.831], ["Te", "2e", 0.1318, 0.25, 0.6742], ["Te", "2e", 0.4646, 0.25, 0.3035], ["Te", "2e", 0.6984, 0.25, 0.0071]], "relaxed_in": "r²SCAN+rVV10", "starting_structure": "a calculated one, made by putting other elements into a structure from the Materials Project or the Crystallography Open Database and relaxing it with the learned potential PET-OMat"}, "values": {"sites": {"K": {"Vzz_1e21_V_per_m2": -1.5, "asymmetry": 0.06, "isotope": "39K", "quadrupole_coupling_size_MHz": 2.19, "highest_NQR_line_MHz": 1.1}, "In": {"Vzz_1e21_V_per_m2": -3.53, "asymmetry": 0.22, "Vzz_axis": "at 44° to its shortest bond (to Te)", "isotope": "115In", "quadrupole_coupling_size_MHz": 65.9, "highest_NQR_line_MHz": 10.9}, "Hf": {"Vzz_1e21_V_per_m2": -3.31, "asymmetry": 0.7, "isotope": "177Hf", "quadrupole_coupling_size_MHz": 270, "highest_NQR_line_MHz": 54.8}, "Te1": {"Vzz_1e21_V_per_m2": 8.46, "asymmetry": 0.49}, "Te2": {"Vzz_1e21_V_per_m2": 4.95, "asymmetry": 0.82}, "Te3": {"Vzz_1e21_V_per_m2": 3.18, "asymmetry": 0.62}}}, "ground_state": {"method": "r²SCAN+rVV10", "program": "dft", "energy_above_hull_meV_per_atom": 33, "magnetic_order": "none"}, "notes_on_the_results": {"notes": ["By Löwdin's projections, In's p orbital along the axis of Vzz holds 0.50 electrons, and the two across it 0.40 each on average. These counts move charge from anions to cations, so they compare only between sites with like neighbours, and to about 0.03 electron. In our tests an imbalance of under 0.2 electron followed the gradient poorly.", "Where the asymmetry is near 1, Vzz's sign and axis say little.", "The remaining notes are on the crystal's structure and ground state.", "In r²SCAN+rVV10, a gap as narrow as this crystal's is often half the real one, or less."]}, "run_times": {"this_property": ["r²SCAN+rVV10 single point with electric field gradients (12 atoms, 100 k-points): 11 s on 16 vCPUs (Intel Xeon).", "r²SCAN+rVV10 single point (12 atoms, 100 k-points): 19 s on 16 vCPUs (Intel Xeon).", "Together these used 8.0 vCPU-minutes."]}}